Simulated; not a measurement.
{"formula": "Mn2SiF8", "space_group": "C2/m", "property": "band gap and magnetic moments under pressure", "method": {"name": "r²SCAN+U (U = 1.7 eV on Mn), from cells of slightly less and more volume with the shape and atoms relaxed, at 0 K", "program": "dft", "known_error": "In our tests of r²SCAN on nine mostly stiff crystals without moments, the gap's dE/d ln V was on average 1.0 eV from the measured one and its dE/dP 7 meV per GPa, though a soft crystal's error per GPa can be many times that, and those tests say nothing of a magnet's slopes."}, "notes": ["The remaining notes are on the crystal's structure and ground state.", "In our tests on five chlorides and bromides, the gap in r²SCAN with a U was up to 1.5 eV too narrow. We have tested no fluoride, whose gap may be several eV too narrow.", "r²SCAN+U can choose the wrong magnetic order, or give one to a crystal that really has none."], "caution": "The crystal's structure or ground state is in some doubt; see the notes after the results.", "structure": {"cell": {"a": 8.738, "b": 6.752, "c": 4.301, "beta": 107.3}, "sites": [["Mn", "4i", 0.3448, 0, 0.6579], ["Si", "2a", 0, 0, 0], ["F", "4i", 0.1212, 0, 0.768], ["F", "4i", 0.4058, 0, 0.2051], ["F", "8j", 0.1187, 0.1771, 0.2405]], "relaxed_in": "r²SCAN+U (U = 1.7 eV on Mn)", "starting_structure": "a calculated one from the Alexandria database"}, "values": {"gap_slope_with_pressure_meV_per_GPa": 30.5, "gap_slope_with_log_volume_eV": -2.77, "least_direct_gap_slope_with_log_volume_eV": -2.75, "log_moment_slope_with_log_volume": 0.03, "hydrostatic_bulk_modulus_GPa": 90.8}, "ground_state": {"method": "r²SCAN+U", "program": "dft", "energy_above_hull_meV_per_atom": 43, "band_gap_eV": 4.95, "magnetic_order": "antiferromagnetic"}, "notes_on_the_results": {"notes": ["With 2% less and more volume (steps of 0.02 in ln V), and the shape and atoms relaxed, in the same magnetic order, the pressure changes by +1.94 and −1.69 GPa, which is a bulk modulus of 90.8 GPa. Each 1% of volume changes a by 0.26%, b by 0.37% and c by 0.29%, and the angles too.", "The r²SCAN+U gap changes by +56 meV when squeezed and by −54 meV when stretched, so dE/d ln V is −2.77 eV and dE/dP is 30.5 meV per GPa.", "The least direct gap changes by +56 meV when squeezed and by −54 meV when stretched, so its dE/d ln V is −2.75 eV and its dE/dP is 30.3 meV per GPa.", "The integral of the spin density's size, which is 0.90 μB per atom, changes by −0.05% when squeezed and by +0.05% when stretched, so d ln m/d ln V is 0.03.", "The remaining notes are on the crystal's structure and ground state.", "The crystal's relaxation moved far from the starting structure."]}, "run_times": {"this_property": ["r²SCAN+U relaxation in a fixed cell, 9 runs (22 atoms, 180 k-points, spin-polarised): from 21 s (3 steps) to 44 s (5 steps) on 16 vCPUs (AMD EPYC), summing to 4.6 min.", "r²SCAN+U single point with band energies, 3 runs (22 atoms, 180 k-points, spin-polarised): from 19 s (bands at 60 k-points) to 22 s (bands at 54 k-points) on 16 vCPUs (AMD EPYC), summing to 60 s.", "Together these used 90 vCPU-minutes."]}}